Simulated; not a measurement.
{"formula": "CrF3", "space_group": "R-3c", "property": "relaxed structure and ground state", "method": {"name": "r²SCAN+D3", "program": "dft", "in_general": "The crystal is relaxed with density functional theory in a plane-wave PAW code, using r²SCAN+D3, with spin. That is r²SCAN, a meta-GGA functional, with the D3(BJ) correction for dispersion forces. DFT starts from a learned potential's guess (PET-MAD or PET-OMat) where that lies near the starting structure, and from the starting structure too where the guess goes far. A few collinear magnetic orders are tried wherever a moment survives, and the relaxation keeps the starting symmetry unless such an order lowers it. All this is at 0 K, for perfectly ordered crystals, without zero-point energy, spin–orbit coupling or a Hubbard U. D3 adds an attraction between pairs of atoms, whose strength goes by their elements and their numbers of neighbours. It is used with Becke–Johnson damping and without its three-body term. D4 has one, but its pair terms differ too, since they depend on charges and have other fitted numbers. In the binding between layers, chains or molecules, that difference outweighed the triples in about half of 38 crystals that we compared. For some elements the pairs' strength can change abruptly with the number of neighbours, which put steps of up to 75 meV per atom in the energies of their measured crystals as we scaled the cells. Such steps turned up with Cr, Mn, Fe, Co, Ni, Ge, Mo, Tc, Ru, Pd, In, Sn, W, Re, Tl and Pb, though seldom with some of them."}, "notes": ["The dispersion term of r²SCAN+D3 can change abruptly with an atom's number of neighbours. As we scaled measured crystals' cells, this put steps of up to 53 meV per atom in the energies of some with Cr. We didn't check this crystal or its elements' references for such a step. One could make its cell and energy wrong."], "caution": "Some of these results are doubtful; see the notes after them.", "values": {"volume_Å3_per_atom": 11.65, "density_g_per_cm3": 3.88, "formation_energy_eV_per_atom": -3.119, "band_gap_eV": 3.01, "least_direct_gap_eV": 3.01, "magnetic_order": "antiferromagnetic", "net_spin_moment_μB_per_formula_unit": 0.0, "largest_atomic_spin_moment_μB": 2.38}, "structure": {"cell": {"a": 4.929, "c": 13.289}, "sites": [["Cr", "6b", 0, 0, 0], ["F", "18e", 0.3726, 0, 0.25]], "relaxed_in": "r²SCAN+D3", "starting_structure": "a measured one from the Crystallography Open Database", "before_relaxation": {"space_group": "R-3c", "cell": {"a": 4.986, "c": 13.214}, "sites": [["Cr", "6b", 0, 0, 0], ["F", "18e", 0.3847, 0, 0.25]]}}, "measured": ["Measured at an unlisted temperature: a = 4.986 Å and c = 13.214 Å (Acta Crystallographica B, 2004; COD 2102652). The relaxed volume is 1.7% smaller. In the measured cell, the relaxed fractional coordinates put every atom within 0.06 Å of its measured place."], "notes_on_the_results": {"notes": ["Relaxed CrF₃: space group R-3c, 8 atoms in the primitive cell, 11.65 Å³ per atom, 3.88 g/cm³", "Neighbours: Cr has 6 F at 1.91 Å [CrF₆ octahedron]. F has 2 Cr at 1.91 Å (142° apart). The shortest Cr–Cr distance is 3.61 Å.", "Formation energy: −3.119 eV per atom, from antiferromagnetic bcc Cr (space group Im-3m) and F₂ molecules.", "D3's coefficients for Cr aren't steady in this crystal. As its lengths go from 85% to 102%, their change moves D3's energy by 33 meV per atom, by the program s-dftd3. In our tests of HSE06+D3, crystals in which it moved by over 8 meV per atom typically came out 2% larger in volume than in r²SCAN+rVV10, and others 3% smaller. So this cell and its energy may be false.", "Magnetism: antiferromagnetic, with no net moment. Spins are opposed in all of the Cr–Cr pairs at 3.61 Å and in none at 4.93 Å. The spins form alternating (001) layers, 2.2 Å apart. The pairs that F bridges at over 140° are Cr–F–Cr at 3.61 Å (142°), all opposed. The moments within atomic spheres, whose radii are about 0.4 of each atom's shortest bond and so grow with it, are Cr ±2.38 μB.", "This is the lowest state found from seven collinear starts. On the structure relaxed from parallel spins, rougher runs with fewer k-points give the states these energies in meV per Cr, by the share of Cr–Cr pairs that are opposed: this order (all at 3.60 Å and none at 4.91 Å), −10.1; 2/3 at 3.60 Å and 2/3 at 4.91 Å, −6.5; half at 3.60 Å and none at 4.91 Å, −4.5; half at 3.60 Å and 2/3 at 4.91 Å, −4.3; parallel, 0. With each relaxed and with the full k-points, this state lies 11.3 meV per Cr below parallel spins. The list leaves out further states, from −3.1 up.", "Band gap (r²SCAN+D3): 3.01 eV, direct, at the zone-boundary point k = (0, 0.5, 1). The valence bands are as high at a point near k = (0.15, 0.3, 1.19), to within 0.01 eV. The conduction bands are as low at a point near k = (0, 0.23, 0.44), to within 0.01 eV. Here k is in the reciprocal axes of the conventional cell."], "on_the_method": {"caveats": ["D3's coefficients for Cr aren't steady in this crystal. As its lengths go from 85% to 102%, their change moves D3's energy by 33 meV per atom, by the program s-dftd3. In our tests of HSE06+D3, crystals in which it moved by over 8 meV per atom typically came out 2% larger in volume than in r²SCAN+rVV10, and others 3% smaller. So this cell and its energy may be false.", "D3's coefficients change steeply with this crystal's size, which may have given it a false cell, energy, modulus or magnetic order."]}}, "run_times": {"this_calculation": ["The learned potential PET-OMat, first guess at the structure, which DFT may not use (8 atoms): 12 s on 4 vCPUs (Intel Xeon).", "r²SCAN+D3 single point, 10 runs: from 2 s (8 atoms, 4×4×4 k-mesh, light settings) to 12 s (16 atoms, 32 k-points, spin-polarised, light settings) on 4 vCPUs, summing to 54 s.", "r²SCAN+D3 relaxation, 2 runs (8 atoms, spin-polarised): 5 s (100 k-points, 7 steps) and 8 s (108 k-points, 11 steps) on 4 vCPUs (AMD EPYC).", "r²SCAN+D3 single point with band energies, 2 runs (8 atoms, 432 k-points, spin-polarised): 4 s (bands at 67 k-points) and 8 s (bands at 146 k-points) on 16 vCPUs (AMD EPYC).", "s-dftd3, D3 dispersion energies at several volumes (8 atoms): 1 s on 4 vCPUs (AMD EPYC).", "Together these used 8.5 vCPU-minutes."]}}